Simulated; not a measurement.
{"formula": "KLiSe2", "space_group": "I-42d", "property": "orbital make-up of the electronic states", "method": {"name": "r²SCAN+rVV10, with Löwdin's projections of the states", "program": "our DFT code", "known_error": "In our tests on 61 crystals, our DFT code and VASP agreed within 0.05 eV on a centre and 1 point on a share nine times in ten, but another choice of orbitals often changes a share by 10 to 60% of itself, and typically moves a centre by 0.1 eV, or by 0.3 for an early metal's d and 0.7 for a metal's p."}, "notes": ["Our DFT code projects the states on free atoms' orbitals, made orthogonal by Löwdin's method, and our own script averages over energy, so counts and shares are approximate.", "A shell's centre is the mean energy of the middle 80% of its filled states, over all its element's atoms, and its marks are the means around their 10% and 90% points. Its count includes its share of the bonds, so a formally empty shell has one too.", "Energies are from the Fermi level, and states are counted down to −17 eV. A shell may have gaps between its marks, so its centre is a mean and needn't be a level. Weight in a distant band can pull a mark far out, and the centre too.", "Densities of states are of both spins, and are converged to about 5%, except beside narrow peaks and in dips. Those at the Fermi level are averaged over about 0.1 eV, so beside a steep edge they take in its tail.", "The empty d shell of K isn't projected on, though those of Ca, Sr and Ba are. So the other atoms' figures take in part of that weight, and can read up to about a fifth higher than they would beside one of those three.", "The rest of the states lies in shells that aren't named, such as most elements' outer s, or in no orbital, as between the atoms. Most metals' empty p shells aren't projected on, so their neighbours' counts and shares take in part of that weight.", "These states are calculated without spin–orbit coupling, which would split Se 4p."], "caution": "Some of these results are doubtful; see the notes after them.", "values": {"filled_shells": {"K 3p": {"electrons_per_atom": 6.0, "centre_eV": -14.22, "lower_mark_eV": -14.4, "upper_mark_eV": -14.0}, "Se 4p": {"electrons_per_atom": 4.8, "centre_eV": -2.49, "lower_mark_eV": -4.7, "upper_mark_eV": -1.0}}, "states_at_the_fermi_level_per_eV_per_atom": 0.14, "mean_states_per_eV_per_atom_in_ranges_from_the_fermi_level": {"−1.5 to 0 eV": 0.43, "−0.3 to 0 eV": 0.0, "0 to 0.3 eV": 0.0, "0 to 1.5 eV": 0.092}, "shares_at_the_fermi_level_percent": {"Se 4p": 90, "the rest": 10}, "states_at_the_fermi_level_per_eV_per_atom_of_its_element": {"Se 4p": 0.25}}, "structure": {"cell": {"a": 5.242, "c": 16.384}, "sites": [["K", "4a", 0, 0, 0], ["Li", "4b", 0, 0, 0.5], ["Se", "8d", 0.4389, 0.25, 0.125]], "relaxed_in": "r²SCAN+rVV10", "starting_structure": "a calculated one from the Alexandria database"}, "ground_state": {"method": "r²SCAN+rVV10", "program": "our DFT code", "energy_above_hull_meV_per_atom": 115, "magnetic_order": "none"}, "notes_on_the_results": {"notes": ["Averaged over about 0.1 eV, the curve that gives the ranges' means has 0.000 at its own Fermi level, so the figures at the Fermi level depend much on how the states are smeared and sampled.", "Within 1.5 eV of the Fermi level the density of states, per eV and atom and averaged over about 0.1 eV, is highest (0.87) at −1.05 eV. Unaveraged, it is under 0.002, as in a gap or a very light band, from about −0.32 to +0.32 eV.", "The remaining notes are on the crystal's structure and ground state.", "The ground state's bands, in r²SCAN+rVV10, touch or overlap only slightly, and that functional can close a real gap."]}, "run_times": {"this_property": ["Our DFT code, r²SCAN+rVV10 single point with density of states (8 atoms, 7×7×7 k-mesh, 13×13×13 k-mesh for the density of states, spin-polarised): 62 s on 16 vCPUs (Intel Xeon)."]}}